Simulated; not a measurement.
{"formula": "YNb2Ru3", "space_group": "P4/mmm", "property": "relaxed structure and formation energy", "method": {"name": "r²SCAN", "program": "dft", "known_error": "On alloys and other crystals with few anions or none in our tests, it missed measured formation enthalpies by 0.05 eV per atom and volumes by 1.5% on average. Its competing phases and elements may have used any of our builds. Put on one zero, their energies agreed within 0.13 meV per atom in nine of ten, but about one magnetic run in fifty ended in another state."}, "notes": ["A learned potential took the relaxation's first steps, and DFT finished it. No distortion of lower symmetry was looked for, except any that an order of spins or orbitals brings, so the crystal may be unstable against one.", "The hull is built from a list of measured and predicted phases of these elements, in the same method. Most of those were relaxed by a learned potential and then loosely by DFT, which in a few left the potential's cell as it was.", "In our tests the cohesive energies of 22 transition metals missed by 0.4 eV per atom on average, and a compound carries its elements' errors in proportion.", "The states at the Fermi level are averaged over about 0.1 eV.", "A label such as Ru1 counts that element's sites, in the structure's order.", "The formation energy is relative to hcp Y (ferromagnetic in r²SCAN, unlike the real metal; the moments lower that metal by about 40 meV per Y atom), bcc Nb and hcp Ru.", "Our list of phases has no other structure of this formula, so none was compared."], "caution": "Some of these results are doubtful; see the notes after them.", "structure": {"cell": {"a": 3.167, "c": 10.338}, "sites": [["Y", "1a", 0, 0, 0], ["Nb", "2g", 0, 0, 0.3411], ["Ru", "1d", 0.5, 0.5, 0.5], ["Ru", "2h", 0.5, 0.5, 0.2056]], "relaxed_in": "r²SCAN", "before_relaxation": {"source": "a calculated one from the Alexandria database", "space_group": "P4/mmm", "cell": {"a": 3.171, "c": 10.411}, "sites": [["Y", "1a", 0, 0, 0], ["Nb", "2g", 0, 0, 0.3409], ["Ru", "1d", 0.5, 0.5, 0.5], ["Ru", "2h", 0.5, 0.5, 0.2002]]}}, "values": {"formation_energy_eV_per_atom": -0.348, "energy_above_hull_meV_per_atom": 5, "cohesive_energy_eV_per_atom": 6.33, "band_gap_eV": 0.0, "states_at_fermi_level_per_eV_per_atom": 0.37, "unenhanced_sommerfeld_coefficient_mJ_per_K2_per_mol_of_atoms": 0.86, "density_g_per_cm3": 9.26, "volume_Å3_per_atom": 17.28, "magnetic_order": "antiferromagnetic", "kind_of_order_is_decided_in_this_method": true, "net_moment_μB_per_formula_unit": 0.0, "dimensions_of_bonding": 3, "is_polar": false, "nearest_neighbours_Å": {"Nb–Ru": 2.64, "Y–Ru": 3.09}, "neighbours": {"Y": "8 Ru at 3.09 Å, 4 Y at 3.17 Å and 2 Nb at 3.53 Å", "Nb": "8 Ru (4 at 2.64 and 4 at 2.78 Å), 5 Nb (4 at 3.17 and 1 at 3.29 Å) and 1 Y at 3.53 Å", "Ru1": "8 Nb at 2.78 Å and 6 Ru (2 at 3.04 and 4 at 3.17 Å)", "Ru2": "4 Nb at 2.64 Å, 5 Ru (1 at 3.04 and 4 at 3.17 Å) and 4 Y at 3.09 Å"}, "lowest_mixture_of_other_formulas": [{"formula": "YNbRu2", "space_group": "P4/mmm", "share_of_atoms": 0.667, "formation_energy_eV_per_atom": -0.375, "structure_is_from": "OQMD"}, {"formula": "NbRu", "space_group": "Immm", "share_of_atoms": 0.333, "formation_energy_eV_per_atom": -0.309, "structure_is_by_analogy": true}], "energy_above_that_mixture_meV_per_atom": 5}, "notes_on_the_results": {"notes": ["DFT often gives a metal weak moments that the real one lacks, so this one's may not be real."]}, "run_times": {"relaxation_and_ground_state": ["The learned potential PET-MAD, first guess at the structure, which DFT may not use (6 atoms): 14 s on 4 vCPUs (AMD EPYC).", "r²SCAN single point, 18 runs: from 6 s (6 atoms, 324 k-points, light settings) to 55 s (12 atoms, 162 k-points, spin-polarised, light settings) on 4 vCPUs (AMD EPYC), summing to 7.9 min.", "r²SCAN single point (12 atoms, 484 k-points, spin-polarised): 16 s on 16 vCPUs (AMD EPYC).", "r²SCAN relaxation, 2 runs (spin-polarised, 5 steps): 13 s (6 atoms, 392 k-points) and 26 s (12 atoms, 484 k-points) on 16 vCPUs (AMD EPYC).", "r²SCAN single point with band energies (12 atoms, 484 k-points, bands at 126 k-points, spin-polarised): 27 s on 16 vCPUs (AMD EPYC).", "Together these used 54 vCPU-minutes."]}}